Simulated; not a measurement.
{"formula": "LiPbCu2Cl6", "space_group": "C2", "property": "orbital make-up of the electronic states", "method": {"name": "r²SCAN+U+rVV10 (U = 3 eV on Cu), with Löwdin's projections of the states", "program": "our DFT code", "known_error": "In our tests on eleven compounds of Cr to Ni, VASP's U, which acts on other orbitals than our DFT code's, gave the d states 1 to 9 points more of the valence edge, in one made the lowest empty state another band's, and moved the d states' centre up by up to 0.4 eV and the anion's p down by up to 0.6 in the five where those were compared, while another choice of orbitals often changes a share by 10 to 60% of itself."}, "notes": ["Our DFT code projects the states on free atoms' orbitals, made orthogonal by Löwdin's method, and our own script averages over energy, so counts and shares are approximate.", "A shell's centre is the mean energy of the middle 80% of its filled states, over all its element's atoms, and its marks are the means around their 10% and 90% points. Its count includes its share of the bonds, so a formally empty shell has one too.", "Energies are from the valence-band top, and states are counted down to −12 eV, or −17 for Pb 6s, Pb 6p and Cl 3p. A shell may have gaps between its marks, so its centre is a mean and needn't be a level. Weight in a distant band can pull a mark far out, and the centre too.", "The U lowers the filled states of the shell that it acts on and raises the empty ones, so these figures depend on its size.", "The shares of the highest filled and the lowest empty state are means over any states that are degenerate with them. Those within 0.3 eV can differ, since a flatter band nearby can outweigh that state.", "The rest of the states lies in shells that aren't named, such as most elements' outer s, or in no orbital, as between the atoms. Most metals' empty p shells aren't projected on, so their neighbours' counts and shares take in part of that weight.", "These states are calculated without spin–orbit coupling, which would split Pb 6p.", "The remaining notes are on the crystal's structure and ground state.", "In our tests on five chlorides and bromides, the gap in r²SCAN with a U was up to 1.5 eV too narrow.", "r²SCAN+U+rVV10 can choose the wrong magnetic order, or give one to a crystal that really has none.", "Where Cu is beyond divalent, the gap and the moments can be false: r²SCAN with a U gave both to LaCuO₃, whose films are paramagnetic metals (Wang et al., arXiv:2504.07369, 2025)."], "caution": "The crystal's structure or ground state is in some doubt; see the notes after the results.", "structure": {"cell": {"a": 12.998, "b": 10.599, "c": 7.256, "beta": 110.01}, "sites": [["Li", "2a", 0, 0, 0], ["Li", "2b", 0, 0.4294, 0.5], ["Pb", "2a", 0, 0.3673, 0], ["Pb", "2b", 0, 0.0662, 0.5], ["Cu", "4c", 0.1862, 0.7704, 0.4896], ["Cu", "4c", 0.1895, 0.665, 0.9749], ["Cl", "4c", 0.114, 0.151, 0.9095], ["Cl", "4c", 0.1181, 0.2835, 0.4026], ["Cl", "4c", 0.126, 0.4909, 0.7901], ["Cl", "4c", 0.1277, 0.9449, 0.2983], ["Cl", "4c", 0.1519, 0.8303, 0.7602], ["Cl", "4c", 0.1557, 0.6264, 0.2549]], "relaxed_in": "r²SCAN+U+rVV10 (U = 3 eV on Cu)", "starting_structure": "a calculated one from the Alexandria database"}, "values": {"filled_shells": {"Pb 6s": {"electrons_per_atom": 2.0, "centre_eV": -6.79, "lower_mark_eV": -8.0, "upper_mark_eV": -1.5}, "Pb 6p": {"electrons_per_atom": 1.2, "centre_eV": null, "lower_mark_eV": null, "upper_mark_eV": -2.0}, "Cu 3d": {"electrons_per_atom": 9.6, "centre_eV": -2.56, "lower_mark_eV": -4.4, "upper_mark_eV": -0.8}, "Cl 3p": {"electrons_per_atom": 5.6, "centre_eV": -2.83, "lower_mark_eV": -4.6, "upper_mark_eV": -1.0}}, "shares_within_0.3_eV_of_the_valence_band_top_percent": {"Cu 3d": 64, "Cl 3p": 32, "the rest": 3}, "shares_within_0.3_eV_of_the_conduction_band_bottom_percent": {"Cu 3d": 60, "Cl 3p": 35, "Pb 6p": 1, "the rest": 4}, "shares_of_the_highest_filled_state_percent": {"Cu 3d": 63, "Cl 3p": 34, "the rest": 3}, "shares_of_the_lowest_empty_state_percent": {"Cu 3d": 62, "Cl 3p": 33, "the rest": 5}}, "ground_state": {"method": "r²SCAN+U+rVV10", "program": "our DFT code", "energy_above_hull_meV_per_atom": 89, "magnetic_order": "antiferromagnetic", "kind_of_order_is_decided_in_this_method": false}, "notes_on_the_results": {"notes": ["Part of Pb 6p lies far down, among the s bands, which pull its lower mark down to −15.1 eV, and can pull its centre too, which comes out at −5.18 eV, so neither is given as a value.", "The remaining notes are on the crystal's structure and ground state.", "The crystal's relaxation began in space group C2/c with 20 atoms in the primitive cell, and didn't keep that symmetry.", "The magnetic order is undecided, since the lowest states are too close to rank with confidence.", "The electrons with a U may settle in several states, and this is the lowest that a search found in this cell."]}, "run_times": {"this_property": ["Our DFT code, r²SCAN+U+rVV10 single point with density of states (40 atoms, 48 k-points, 196-point k-mesh for the density of states, spin-polarised): 39 min on 16 vCPUs (Intel Xeon)."]}}